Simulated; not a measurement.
{"formula": "Pd3Ag7", "space_group": "C2/m", "property": "Bader charges", "method": {"name": "r²SCAN, with Bader's analysis of the density", "program": "our DFT code", "known_error": "In our tests on over 100 crystals, our DFT code's and VASP's mean charges of an element differed by 0.01 e in the median, and by about 0.3 e at most, in perchlorates, where our DFT code's match a calculation with all the electrons."}, "notes": ["A Bader charge is not an oxidation state: in a salt it's usually smaller, and in an alloy it also counts how the atoms share the space.", "Our own script averages the atoms' charges, and gives any maximum of the density on a bond between two like atoms of a non-metal or metalloid to those atoms.", "Electrons between the atoms, as in an electride, count as an atom's unless the density has a maximum there."], "structure": {"cell": {"a": 14.537, "b": 4.073, "c": 5.692, "beta": 102.26}, "sites": [["Pd", "2a", 0, 0, 0], ["Pd", "4i", 0.2, 0, 0.6011], ["Ag", "2c", 0, 0, 0.5], ["Ag", "4i", 0.2002, 0, 0.1038], ["Ag", "4i", 0.3983, 0, 0.6969], ["Ag", "4i", 0.4003, 0, 0.1979]], "relaxed_in": "r²SCAN", "starting_structure": "a calculated one from the Open Quantum Materials Database"}, "values": {"mean_charges_e": {"Pd": -0.2, "Ag": 0.08}, "mean_basin_volumes_Å3": {"Pd": 17.1, "Ag": 16.2}}, "ground_state": {"method": "r²SCAN", "program": "our DFT code", "energy_above_hull_meV_per_atom": 1, "magnetic_order": "none"}, "run_times": {"this_property": ["Our DFT code, r²SCAN single point with Bader charges (10 atoms, 576 k-points): 19 s on 16 vCPUs (AMD EPYC)."]}}